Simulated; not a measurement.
{"film": "amorphous In–Ga–Zn oxide (In:Ga:Zn = 1:1:2)", "defect": "one added H", "method": "Plane-wave PAW DFT in VASP 6.6.1, with the potentials In_d, Ga_d_GW, Zn, O and H, at 450 eV, in a periodic amorphous cell of about 72 metal atoms, made self-consistent at the one k-point (¼, ¼, ¼). Each run begins with a rough one in PBEsol, which in a charged cell gives a BRMIX warning, as it starts from neutral atoms. Every run is a single point at a structure that r²SCAN relaxed in our DFT code, in a cell that a learned potential had quenched. A defect's structure is a minimum from a search about one site. It needn't be the lowest there, nor its charge the stable one. The cell has one defect for about 100 O, and a uniform background cancels any charge. Its O are matched to the perfect film's by the least movement, which also names any vacant site, and a distance from the defect is from the nearest of that site and its H. r²SCAN and LAK are meta-GGAs, and HSE06 is a screened hybrid. A quadrupole coupling, as NMR sees it, is C_Q = eQV_zz/h, where V_zz is the largest principal value in size of the electric field gradient at the nucleus, with the atoms at rest and no spin. η is that tensor's asymmetry, from 0 to 1, and near 1 the sign of C_Q means little. Q is 2.85783 for ²H, −25.58 for ¹⁷O, 772 for ¹¹⁵In, 107 for ⁷¹Ga and 122 for ⁶⁷Zn, in mb (Pyykkö, Mol. Phys. 116, 1328, 2018), the last good to 8%. The cores are frozen, so their polarisation is left out. The atoms described are any H, any hydroxyl's O, the nearest metal to any H on metal and, where electrons are trapped, the nearby metal or pair of metals whose spheres gain most s electrons in r²SCAN. Beside an H, those must also match the metals that hold the electrons in our DFT code. If that leaves no O or no metal, the most changed one is added, which is that within 4 Å whose 1s level the defect moves most, up or down. In, Ga and Zn count as bonded to O within 2.65, 2.35 and 2.5 Å, and to H within 2.45, 2.2 and 2.25, and H to O within 1.3.", "film's_making": "The film is modelled by 8 cubic, periodic and stoichiometric cells of 162 atoms, with no surface and no hydrogen of their own. A learned potential cooled each from a melt, at 30 K/ps from 1,900 to 700 K, at no pressure. Most compositions were cooled more slowly, but those like this one then tend to crystallise. r²SCAN relaxed the cells to zero pressure, though a cube keeps a shear stress of about 1 GPa, and aged them: it put a vacancy (neutral, and +2) or a proton at each O, or a hydride beside each metal atom, relaxed, undid that and relaxed again, and kept any form that was over 0.04 eV lower with no O–O or metal–metal bond. A wider search can still find lower ones. A sputtered or ALD film isn't made so, and its structure may differ.", "known_errors": "Against PySCF's r²SCAN with all electrons in 11 small molecules, the gradients at In, Ga and Zn were on average 10 to 12% too small with the usual potentials, and 2 to 4% with semicore ones, which free the next s and p shells. With either they were about 4% too small at O, and 3% too large at H. In four cells of amorphous InGaZnO₄, semicore potentials raised In's by 10%, Ga's by 9% and Zn's by 4%. No value here is corrected for that. In five defects' cells with the usual potentials, a cutoff of 600 eV or four k-points moved an element's in r²SCAN by under 1% on average. No larger cell was tried, and no second code has repeated a film.", "lab_check": "Against seven measured couplings of Zn, Ga and O in crystalline oxides and hydroxides, r²SCAN's median miss was 20%, which misses our bar of 15%, LAK's 20% and HSE06's 18%. r²SCAN's were 20 to 26% too small at three Ga, 43% at the one Zn, and up to 17% too large at three O. With semicore potentials, which we tried afterwards, its median miss was 18%. We found none at In or H, or in a film.", "series": "Quadrupole couplings: added H atoms in amorphous In–Ga–Zn oxide (In:Ga:Zn = 1:1:2)", "cell": {"name": "cell 6, site 120", "atoms_with_no_defect": "In18 Ga18 Zn36 O90", "side_Å": 12.8, "film's_density_g/cm³": 5.67}, "charge": "+1", "hydrogen_is": "a hydroxyl", "atoms_within_4_Å_of_the_defect_or_described_below,_by_their_numbers_in_this_cell,_xyz_in_Å": "H 162: 0.00 0.00 0.00; O 76: 0.69 0.73 -0.03; O 83: -1.10 -1.15 -0.19; Zn 45: 0.90 0.28 -2.02; Zn 57: -2.33 0.38 0.23; Ga 34: -0.12 -2.32 0.85; Zn 54: 2.15 0.23 1.20; O 150: 0.68 -1.36 2.20; O 123: -1.58 0.76 2.05; In 2: -0.29 2.35 1.31; O 105: -1.88 2.30 -0.26; Zn 60: -1.48 -2.06 -1.84; O 130: -0.27 -1.02 -3.00; Zn 56: 0.01 0.13 3.18; O 106: 1.30 1.63 2.57; O 120: 0.34 2.06 -2.61; O 80: 1.28 -3.10 -0.08; O 103: 2.64 -0.42 -2.10; Zn 51: 2.31 -2.21 -1.63; O 90: -2.33 0.81 -2.73; Zn 48: -1.61 2.52 -2.20; Zn 66: 1.26 3.24 -1.35; O 113: 1.30 3.64 0.55; O 94: 3.39 -1.27 1.62", "nuclei": [{"nucleus": "²H of atom 162", "is": "a hydroxyl's H", "neighbours_(and_how_many_O_each_metal_has)": "nearest O at 1.002 and 1.61 Å; its O has Zn at 1.98 Å (5 O), Zn at 2.05 Å (4 O), In at 2.33 Å (6 O)", "C_Q_MHz": {"r²SCAN": 0.186, "LAK": 0.182, "HSE06": 0.186}, "η": {"r²SCAN": 0.03, "LAK": 0.03, "HSE06": 0.03}}, {"nucleus": "¹⁷O of atom 76", "is": "a hydroxyl's O", "neighbours_(and_how_many_O_each_metal_has)": "Zn at 1.98 Å (5 O), Zn at 2.05 Å (4 O), In at 2.33 Å (6 O); H at 1.002 Å", "from_the_defect_Å": 1.0, "in_the_perfect_film": "Zn at 1.95 Å (4 O), Zn at 1.99 Å (5 O), Zn at 2.06 Å (5 O), In at 2.16 Å (6 O)", "moved_from_there_Å": 0.63, "in_the_perfect_film_in_r²SCAN": {"C_Q_MHz": -2.4, "η": 0.48}, "C_Q_MHz": {"r²SCAN": -3.83, "LAK": -4.19, "HSE06": -3.85}, "η": {"r²SCAN": 0.09, "LAK": 0.05, "HSE06": 0.11}}, {"nucleus": "⁶⁷Zn of atom 66", "is": "the most changed metal within 4 Å", "neighbours": "O at 1.93, 1.96, 2.00 and 2.02 Å; nearest metal Zn at 2.92 Å", "from_the_defect_Å": 3.73, "in_the_perfect_film": "O at 2.05, 2.06, 2.07, 2.09 and 2.10 Å; nearest metal In at 2.94 Å", "moved_from_there_Å": 0.27, "in_the_perfect_film_in_r²SCAN": {"C_Q_MHz": 18.9, "η": 0.09}, "C_Q_MHz": {"r²SCAN": -19.3, "LAK": -19.5, "HSE06": -19.9}, "η": {"r²SCAN": 0.87, "LAK": 0.89, "HSE06": 0.83}}], "other_atoms_within_4_Å": {"columns": "the atom (and its neighbours), its distance from the defect in Å, C_Q in MHz in the perfect film in r²SCAN, the same here in r²SCAN, LAK and HSE06, and η here in r²SCAN", "rows": ["O 83 (GaZn2, was GaZn3) 1.61 -2.79 4.14 3.86 4.30 0.60", "Zn 45 (4 O, was 5 O) 2.23 -18.8 -23.0 -23.2 -24.0 0.96", "Zn 57 (4 O) 2.37 23.3 26.5 26.9 26.7 0.61", "Ga 34 (4 O) 2.47 -6.1 -4.6 -4.7 -4.7 0.98", "Zn 54 (5 O, was 4 O) 2.47 23.9 21.2 21.6 21.4 0.93", "O 150 (InGaZn2, was InGaZn) 2.67 4.65 3.35 3.13 3.49 0.79", "O 123 (InGaZn2) 2.70 3.47 3.28 3.05 3.44 0.51", "In 2 (6 O) 2.71 -128 205 202 216 0.44", "O 105 (InZn3) 2.99 -2.06 -1.76 -1.73 -1.80 0.93", "Zn 60 (4 O) 3.13 18.3 19.6 19.8 19.7 0.19", "O 130 (In2Zn2) 3.18 1.54 1.82 1.80 1.79 0.42", "Zn 56 (4 O) 3.18 26.0 -28.7 -29.0 -29.8 0.31", "O 106 (In2Zn3, was In2Zn2) 3.31 3.81 1.82 1.79 1.87 0.76", "O 120 (GaZn3) 3.34 -1.59 -0.82 -0.82 -0.87 0.66", "O 80 (InGaZn2) 3.36 -2.82 -2.73 -2.61 -2.87 0.46", "O 103 (Zn3, was Zn4) 3.40 -2.15 3.00 2.81 3.13 0.81", "Zn 51 (4 O) 3.58 21.9 23.4 23.7 24.1 0.85", "O 90 (InGaZn) 3.68 4.68 5.02 4.67 5.23 0.45", "Zn 48 (4 O) 3.71 -5.8 8.7 8.8 8.9 0.74", "O 113 (In2Zn2) 3.91 -2.28 1.74 1.70 -1.79 0.96", "O 94 (In2Zn2) 3.96 -4.01 -2.78 -2.64 -2.97 0.50"]}, "run_times": ["r²SCAN ground state, with core levels and field gradients, in VASP, 2 runs (162 to 163 atoms): 575 to 589 s each on 16 vCPUs (AMD EPYC, Intel Xeon).", "LAK ground state, with core levels and field gradients, in VASP (163 atoms): 716 s on 16 vCPUs (Intel Xeon).", "HSE06 ground state, with core levels and field gradients, in VASP (163 atoms): 3,092 s on 16 vCPUs (AMD EPYC)."]}